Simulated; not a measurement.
{"formula": "ZrNAt", "space_group": "Pmmn", "property": "refractive index and optical absorption", "method": {"name": "r²SCAN+rVV10 by independent particles, moved to HSE06's gap, without excitons, local fields, phonons or spin–orbit coupling", "program": "dft", "known_error": "In our tests on 54 crystals with direct gaps over 1.2 eV, it missed the refractive index measured below the gap by 3% on average, while Abbe numbers were about a quarter too high, and absorption near the edge was often only half the measured."}, "notes": ["Local fields would lower the index and the absorption most for light polarised perpendicular to its layers. In our tests on four layered semiconductors, that index less the one within the layers was 0.2 to 0.6 too high, so a large birefringence may be half the real one, and a small one many times too small or of the wrong sign. If p, d or f levels of At form a band edge, spin–orbit coupling mixes them, which can brighten a weak or forbidden transition, though not one that parity forbids, and can shrink the spread between polarisations.", "The onsets share the error of HSE06's gap. We have no test against measurement on compounds of Po or At, and in our tests on 56 of Tl, Pb or Bi, HSE06 without spin–orbit coupling missed the measured gap by 0.5 eV on average, and was usually too wide.", "The remaining notes are on the crystal's structure and ground state.", "Nearly all the compounds of At from which the hull is built are copies of like elements' compounds, so a missing competing phase is likelier than usual.", "Spin–orbit coupling, left out unless a result names it, is strong in At. In our r²SCAN tests it raised four astatides' formation energies by 0.2 eV per At atom, lowered KAtF₄'s by as much, and narrowed the astatides' gaps by up to 0.9 eV.", "The ground state's two gaps alone don't show whether spin–orbit coupling has inverted the bands.", "With spin–orbit coupling a gap in r²SCAN+rVV10 is usually too narrow, unless the bands are inverted, so it needn't be nearer the real one than the gap without."], "caution": "Some of these results are doubtful; see the notes after them.", "values": {"refractive_index_at_long_wavelengths": 2.58, "electronic_permittivity": 6.65, "refractive_index_at_589_nm": 2.77, "refractive_index_at_589_nm_by_polarisation": {"along a": 3.08, "along b": 2.58, "along c": 2.63}, "birefringence_at_long_wavelengths": 0.317, "birefringence_at_589_nm": 0.499, "abbe_number": null, "onset_of_direct_absorption_at_1_per_μm_eV": 2.06, "onset_above_band_gap_eV": 0.51, "onset_of_direct_absorption_at_10_per_μm_eV": 3.13, "direct_absorption_at_589_nm_per_μm": 1.0, "efficiency_of_an_ideal_solar_cell_0.5_μm_thick_by_direct_absorption_percent": 18.1}, "structure": {"origin_choice": 2, "cell": {"a": 3.798, "b": 4.109, "c": 9.714}, "sites": [["Zr", "2a", 0.25, 0.25, 0.0863], ["N", "2b", 0.25, 0.75, 0.0225], ["At", "2b", 0.25, 0.75, 0.6669]], "relaxed_in": "r²SCAN+rVV10", "starting_structure": "a guess, made by putting other elements into another crystal's structure, with its cell estimated from like compounds, by learned potentials and a fit to DFT's volumes"}, "ground_state": {"method": "r²SCAN+rVV10", "program": "dft", "energy_above_hull_meV_per_atom": 0, "magnetic_order": "none"}, "notes_on_the_results": {"notes": ["Every transition is moved up by 0.46 eV, which makes the least direct gap 1.55 eV, as in HSE06. That is also its band gap.", "The transition across r²SCAN+rVV10's least direct gap, at Γ, is weak: its Kane energy 2|p|²/m is 0.37 eV, as a mean over polarisations (0.00 along a, 1.1 along b and 0.00 along c). The first transition at that point whose mean Kane energy is 1 eV or more lies 1.45 eV higher.", "Direct absorption that is under 1 per μm, but can still matter in a thick piece, begins at the least direct gap of 1.55 eV.", "Some polarisation reaches 1 per μm at 1.59 eV, and at 3.03 eV all of them do, a spread of 1.44 eV. By axis, it is first reached at 2.28 eV along a, 1.59 eV along b and 3.03 eV along c. In between, the strongest absorption falls back to 1.6 per μm, at 2.62 eV.", "Up to 9 eV, the mean ε₂, smoothed by 0.1 eV, has peaks of 11 at 4.3 eV, 7.2 at 6.8 eV and 7.2 at 8.3 eV.", "Light of 589 nm lies above the direct gap, so the index there is the real part of a complex one, which we haven't tested and which can change fast with the wavelength. The mean index rises by 0.1467 from 656 to 486 nm, for an Abbe number of 12.1, which doesn't count, since the crystal absorbs at or near those wavelengths.", "Sunlight (AM1.5G) offers 27.2 mA/cm² above the band gap of 1.55 eV, of which a film 500 nm thick on a mirror, with no reflection at its front, absorbs 15.9. With only the radiative loss of a perfect absorber with that gap, a film's efficiency would be 18.1%.", "Spin–orbit coupling, which is left out, narrows the least direct gap by 0.60 eV, and may move the onsets by as much. The absorption at 589 nm could then be much stronger. A solar cell's efficiency could be far from this one.", "The remaining notes are on the crystal's structure and ground state.", "At its size, the gap in r²SCAN+rVV10 is typically 20 to 40% too narrow, by our tests, and can be under half the real one."]}, "run_times": {"this_property": ["HSE06 single point with band energies (6 atoms, 147 k-points, bands at 6 k-points): 37 s on 16 vCPUs (Intel Xeon).", "r²SCAN+rVV10 single point with independent-particle optics, 2 runs (6 atoms, 100 k-points): 29 s (1 k-point for the optics, 20 empty bands) and 4.8 min (39 empty bands, k·p interpolation between the k-points) on 4 vCPUs (Intel Xeon).", "Together these used 31 vCPU-minutes."]}}